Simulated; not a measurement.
{"formula": "Fr3MnO4", "space_group": "Imm2", "property": "refractive index and optical absorption", "method": {"name": "r²SCAN+U+rVV10 by independent particles, moved to HSE06's gap, without excitons, local fields, phonons or spin–orbit coupling", "program": "dft", "known_error": "We have no test on magnets, and in our tests on 54 other crystals with direct gaps over 1.2 eV, it missed the refractive index measured below the gap by 3% on average."}, "notes": ["In a magnet one shift for all transitions is crude, and those within an ion's own shell, which colour many such crystals, are missing.", "The onsets share the error of HSE06's gap. In our tests on 44 magnetic insulators of 3d metals, HSE06 missed the measured gap, mostly an edge of absorption, by 0.7 eV on average, and was usually too wide.", "The remaining notes are on the crystal's structure and ground state.", "Nearly all the compounds of Fr from which the hull is built are copies of like elements' compounds, so a missing competing phase is likelier than usual.", "In our tests on oxides, the gap in r²SCAN with a U missed measured ones by 0.5 eV on average, and was about as often too wide as too narrow.", "r²SCAN+U+rVV10 can choose the wrong magnetic order, or give one to a crystal that really has none."], "caution": "Some of these results are doubtful; see the notes after them.", "values": {"refractive_index_at_long_wavelengths": 1.86, "electronic_permittivity": 3.46, "refractive_index_at_589_nm": 1.9, "refractive_index_at_589_nm_by_polarisation": {"along a": 1.9, "along b": 1.9, "along c": 1.91}, "birefringence_at_long_wavelengths": 0.011, "birefringence_at_589_nm": 0.012, "abbe_number": 26, "onset_of_direct_absorption_at_1_per_μm_eV": 3.8, "onset_above_band_gap_eV": 0.04, "onset_of_direct_absorption_at_10_per_μm_eV": 3.89, "direct_absorption_at_589_nm_per_μm": 0, "efficiency_of_an_ideal_solar_cell_0.5_μm_thick_by_direct_absorption_percent": 0.2}, "structure": {"cell": {"a": 6.367, "b": 8.905, "c": 6.802}, "sites": [["Fr", "2a", 0, 0, 0], ["Fr", "4d", 0, 0.2413, 0.4886], ["Mn", "2b", 0, 0.5, 0.0374], ["O", "4c", 0.2844, 0, 0.6846], ["O", "4d", 0, 0.3419, 0.8988]], "relaxed_in": "r²SCAN+U+rVV10 (U = 1.7 eV on Mn)", "starting_structure": "a guess, made by putting other elements into another crystal's structure, with its cell estimated from like compounds, by learned potentials and a fit to DFT's volumes"}, "ground_state": {"method": "r²SCAN+U+rVV10", "program": "dft", "energy_above_hull_meV_per_atom": 0, "magnetic_order": "antiferromagnetic", "kind_of_order_is_decided_in_this_method": false}, "notes_on_the_results": {"notes": ["Every transition is moved up by 1.39 eV, which makes the least direct gap 3.80 eV, as in HSE06. The band gap in HSE06 is 3.77 eV, and without phonons nothing is absorbed between the two.", "The transition across r²SCAN+U+rVV10's least direct gap is weak: its Kane energy 2|p|²/m is 0.04 eV, as a mean over polarisations (0.07 along a, 0.03 along b and 0.03 along c). No transition at that point up to 3.0 eV higher has a mean Kane energy of 1 eV. But absorption is strong just above that gap, so the transition across the least direct gap doesn't describe the edge.", "The polarisations' onsets lie close together: their spread, from where one reaches 1 per μm to where all do, is 0.05 eV.", "Up to 11 eV, the mean ε₂, smoothed by 0.1 eV, has 6 peaks, of which the lowest in energy and the most prominent are 1.6 at 4.0 eV, 3.2 at 6.6 eV, 5.9 at 7.3 eV and 6.0 at 8.3 eV.", "The order of its spins splits polarisations that the given structure makes alike, so the spread of the onsets is unsure, and the birefringence may owe something to that order.", "The remaining notes are on the crystal's structure and ground state.", "An estimate puts this formula's other structure higher. It rests on a stored DFT result in the DFT code's r²SCAN+U, shifted by a fit to the scale of the DFT code's r²SCAN+U+rVV10. Only the shift depends on a structure that a learned potential relaxed.", "The magnetic order is undecided, since the lowest states are too close to rank with confidence.", "The gap depends on the order: in r²SCAN+U+rVV10 and on the same k-points, another state, with a net moment of 2.0 μB per formula unit, has a gap that is 0.16 eV narrower."]}, "run_times": {"this_property": ["HSE06 single point with band energies (16 atoms, 18 k-points, bands at 6 k-points, spin-polarised): 66 s on 32 vCPUs (Intel Xeon).", "r²SCAN+U+rVV10 single point with independent-particle optics, 2 runs (16 atoms, 96 k-points, spin-polarised): 95 s (1 k-point for the optics, 38 empty bands) and 49 min (81 empty bands, k·p interpolation between the k-points) on 16 vCPUs (Intel Xeon).", "Together these used 14 vCPU-hours."]}}